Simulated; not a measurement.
{"formula": "LaCoNi2", "space_group": "R-3m", "property": "magnetic ground state among collinear orders", "method": {"name": "r²SCAN", "program": "dft", "known_error": "On metals of V to Ni other than oxides and halides in our tests, it told rightly whether a magnet has a net moment or is an antiferromagnet in 82 of 96, made strong magnets' net moments 14% too large on average, and gave moments to 13 of 22 that have no magnetic order. Its competing phases and elements may have used any of our builds. Put on one zero, their energies agreed within 0.13 meV per atom in nine of ten, but about one magnetic run in fifty ended in another state."}, "notes": ["The moments are spins alone, and a site's is that within a sphere whose radius is about 0.4 of its atom's shortest bond.", "r²SCAN puts the magnetic metals Cr, Fe and Co too low in energy beside many of their compounds, so one that has been made can seem unstable, most of all where that element is among its competing phases.", "Plain r²SCAN's moments in the antiferromagnetic metals that we tested were about right where the measured ones are large, but 1 to 2 μB too high where those are about 2 μB or less. Plain r²SCAN also gives moments, small or large, to many metals that have no magnetic order."], "caution": "Some of these results are doubtful; see the notes after them.", "structure": {"cell": {"a": 4.075, "c": 14.691}, "sites": [["La", "3a", 0, 0, 0], ["Co", "3b", 0, 0, 0.5], ["Ni", "6c", 0, 0, 0.193]], "relaxed_in": "r²SCAN", "starting_structure": "a calculated one from the Alexandria database"}, "values": {"magnetic_order": "antiferromagnetic", "kind_of_order_is_decided_in_this_method": true, "net_moment_μB_per_formula_unit": 0.0, "site_moments_μB": {"Co": [1.98, -1.98], "Ni": [0.47, -0.47]}, "list_of_orders": [{"order": "the ground state's order (spins opposed in none of the Co–Co pairs at 4.06 Å, all at 5.46 Å and all at 6.81 Å)", "energy_meV_per_magnetic_atom": -31}, {"order": "parallel spins", "energy_meV_per_magnetic_atom": 0}, {"order": "spins opposed in 2/3 of the Co–Co pairs at 4.06 Å, 1/3 at 5.46 Å and all at 6.81 Å", "energy_meV_per_magnetic_atom": 112}, {"order": "spins opposed in 2/3 of the Co–Co pairs at 4.06 Å, 2/3 at 5.46 Å and none at 6.81 Å", "energy_meV_per_magnetic_atom": 113}]}, "ground_state": {"method": "r²SCAN", "program": "dft", "energy_above_hull_meV_per_atom": 42}, "notes_on_the_results": {"notes": ["By their coarse meshes of k-points, the list's energies can be several meV off.", "Spins are parallel out to 4.07 Å, and opposed in all of the Co–Co pairs at 5.43 Å and in all at 6.79 Å. The spins form alternating (001) layers, 4.9 Å apart.", "This is the lowest state found from eight collinear starts. The list's distances and energies, per Co, are from rougher runs with fewer k-points, on the structure relaxed from parallel spins. With the two compared states relaxed and with the full k-points, this state lies 32 meV per Co below parallel spins. The list leaves out further states, from +117 up."]}}